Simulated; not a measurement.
{"formula": "C4H6CdN8S2", "space_group": "P2_1/c", "property": "effective masses", "method": {"name": "r²SCAN+rVV10 without spin–orbit coupling or phonons, as the bare bands' conductivity masses, averaged over each edge's carriers at 300 K", "program": "The DFT code and BoltzTraP2 26.3.1"}, "notes": ["The layers lie in the bc plane.", "A carrier's mass is the harmonic mean over directions.", "The distance to the next band is the least at one k-point, among the states within 0.1 eV of the edge.", "Coordinates of k are in the reciprocal axes of the conventional cell.", "The remaining notes are on the crystal's structure and ground state.", "The gap in r²SCAN+rVV10 is typically 20 to 30% too narrow, by our tests."], "caution": "Some of these results are doubtful; see the notes after them.", "structure": {"cell": {"a": 11.32, "b": 5.297, "c": 7.716, "beta": 92.51}, "sites": [["Cd", "2a", 0, 0, 0], ["C", "4e", 0.1949, -0.0041, 0.6405], ["C", "4e", 0.3936, 0.6979, 0.2219], ["N", "4e", 0.1637, 0.2036, 0.5511], ["N", "4e", 0.2635, 0.1956, 0.9929], ["N", "4e", 0.3136, 0.5231, 0.1333], ["N", "4e", 0.3543, 0.1708, 0.5415], ["H", "4e", 0.354, 0.6152, 0.7188], ["H", "4e", 0.4087, 0.6374, 0.3562], ["H", "4e", 0.4761, 0.6973, 0.1547], ["S", "4e", 0.1106, 0.7227, 0.2434]], "relaxed_in": "r²SCAN+rVV10", "starting_structure": "a measured one from the Crystallography Open Database"}, "values": {"electron_mass_mₑ": 5.0, "electron_masses_by_direction_mₑ": {"along b": 3.3, "at 7° from c": 5.8, "at 7° from the normal to the bc plane": 8.0}, "electron_mass_within_layers_mₑ": 4.2, "electron_density_of_states_mass_mₑ": 7.8, "effective_density_of_conduction_states_at_300_K_per_cm3": 5.4e+20, "conduction_bottom_at": "near k = (0.5, 0.47, −0.01)", "distance_to_the_next_conduction_band_eV": 0.0, "hole_mass_mₑ": 1.8, "hole_masses_by_direction_mₑ": {"along c": 0.71, "along b": 5.1, "normal to the bc plane": 50}, "hole_mass_within_layers_mₑ": 1.2, "hole_density_of_states_mass_mₑ": 4.5, "effective_density_of_valence_states_at_300_K_per_cm3": 2.4e+20, "valence_top_at": "near k = (0.5, 0.2, 0)", "distance_to_the_next_valence_band_eV": 0.33}, "ground_state": {"method": "r²SCAN+rVV10", "program": "dft", "energy_above_hull_meV_per_atom": 290, "magnetic_order": "none"}, "notes_on_the_results": {"on_the_method": {"known_error": "We have no test on bands as narrow as its electrons', whose masses depend strongly on the functional, and whose real carriers often hop as small polarons, while in our tests the holes' masses of nine semiconductors were 13% off HSE06's."}}, "run_times": {"this_property": ["r²SCAN+rVV10 single point with band energies, 6 runs (42 atoms, 24 k-points): from 9 s (bands at 2 k-points) to 54 s (bands at 320 k-points) on 16 vCPUs (AMD EPYC), summing to 3.0 min.", "BoltzTraP2, band interpolation and Boltzmann transport (42 atoms, 8 bands, 536 irreducible k-points): 4 s on 4 vCPUs (AMD EPYC).", "Together these used 48 vCPU-minutes."]}}